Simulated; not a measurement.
{"series": "Rh(cyclo[CCH2CH2CHCHCH2CH2CH])* → Rh* + cyclo[CCH2CH2CHCHCH2CH2CH]*, on the clean faces of conductors", "what_changes": "the face", "about": "These values are gathered from the members' own records, and the series may have further members that aren't given here. A pair of members is compared in the methods that have both. The methods disagree on it if two put it in opposite orders, each by more than any stated margin, and it's otherwise too close to tell if one is within that margin. Signs are counted likewise. A percentage is null where the mean size is within the margin. Agreement between methods doesn't show that they're right.", "quantities": [{"quantity": "the reaction's energy, in eV", "methods_and_checks": ["Plane-wave PAW DFT. rev-vdW-DF2 made the structures and vibrations, from starts that learned potentials proposed, and r²SCAN+rVV10, optB88-vdW and RPBE are single points on those structures. optB88-vdW is close kin to rev-vdW-DF2, so their agreement shows little, and RPBE has no dispersion, so it binds large fragments too weakly. A star marks what is adsorbed. Each fragment is alone in its cell on a clean face, where a film that grows is crowded and rough. Energies are electronic, with no zero-point energy unless they say so. Against 9 binding energies of H, O and small molecules on Ru, Rh and Ir, derived from measurements, the mean absolute error was 0.33 eV (29% of the mean size) in rev-vdW-DF2, 0.49 (43%) in r²SCAN+rVV10, 0.33 (29%) in optB88-vdW and 0.29 (25%) in RPBE. In rev-vdW-DF2, all of them were too strong. RPBE's error is mostly that of NH₃ and two alkanes, which it binds too weakly or not at all. In rev-vdW-DF2, 7 differences between them of over 0.2 eV (0.61 on average) were 25% off, and 100% had the right sign. So rev-vdW-DF2 missed our pass mark (0.2 eV and 25%, with differences under 50% off and 85% right in sign). Trends between faces are barely tested. No measured case had a halogen, a precursor or a large ligand, or was on Mo or a compound. In all 26 whole reactions that were checked against tabulated enthalpies (of metal halides, carbonyls and RuO₄), all four methods put the way from the gaseous precursor to the film too far uphill, by a mean 1.6 to 1.9 eV a molecule (47% to 57% of the mean size). Their spread doesn't show this error, and how it's shared among the steps is unknown."], "members": [{"member": "Rh(100)", "rev-vdW-DF2": 0.19, "r²SCAN+rVV10": 0.12, "optB88-vdW": 0.19, "RPBE": 0.47}, {"member": "Rh(211)", "rev-vdW-DF2": 0.2, "r²SCAN+rVV10": 0.15, "optB88-vdW": 0.28, "RPBE": 0.44}], "agreement": {"margin": 0.05, "all methods but RPBE": {"on_each_member's_sign": {"agree": 2, "disagree": 0}, "on_each_pair's_order": {"agree": 0, "disagree": 0, "too_close_to_tell": 1}}, "all methods": {"on_each_member's_sign": {"agree": 2, "disagree": 0}, "on_each_pair's_order": {"agree": 0, "disagree": 0, "too_close_to_tell": 1}}, "r²SCAN+rVV10 against rev-vdW-DF2": {"on_each_member's_sign": {"agree": 2, "disagree": 0}, "on_each_pair's_order": {"agree": 0, "disagree": 0, "too_close_to_tell": 1}, "mean_difference": -0.06, "mean_absolute_difference_as_percent_of_the_mean_size": 30.8, "mean_absolute_difference_in_changes_between_members_as_percent_of_their_mean_size": null}, "optB88-vdW against rev-vdW-DF2": {"on_each_member's_sign": {"agree": 2, "disagree": 0}, "on_each_pair's_order": {"agree": 0, "disagree": 0, "too_close_to_tell": 1}, "mean_difference": 0.04, "mean_absolute_difference_as_percent_of_the_mean_size": 20.5, "mean_absolute_difference_in_changes_between_members_as_percent_of_their_mean_size": null}, "RPBE against rev-vdW-DF2": {"on_each_member's_sign": {"agree": 2, "disagree": 0}, "on_each_pair's_order": {"agree": 0, "disagree": 0, "too_close_to_tell": 1}, "mean_difference": 0.26, "mean_absolute_difference_as_percent_of_the_mean_size": 133.3, "mean_absolute_difference_in_changes_between_members_as_percent_of_their_mean_size": null}}}, {"quantity": "the barrier, as the rise from the reactants to the highest of them, the top and the products, in eV", "methods_and_checks": ["Plane-wave PAW DFT. rev-vdW-DF2 made the structures and vibrations, from starts that learned potentials proposed, and r²SCAN+rVV10, optB88-vdW and RPBE are single points on those structures. optB88-vdW is close kin to rev-vdW-DF2, so their agreement shows little, and RPBE has no dispersion, so it binds large fragments too weakly. A star marks what is adsorbed. Each fragment is alone in its cell on a clean face, where a film that grows is crowded and rough. Energies are electronic, with no zero-point energy unless they say so. Against 15 barriers of small molecules on Ru, Rh, Ir and NiAl, derived from measurements (three are those of functionals that match molecular beams, one of them RPBE), the mean absolute error was 0.41 eV (46% of the mean size) in rev-vdW-DF2, 0.50 (55%) in r²SCAN+rVV10, 0.35 (39%) in optB88-vdW and 0.16 (18%) in RPBE. On average rev-vdW-DF2 put the 7 from the gas 0.56 eV (77%) too low, the 5 splittings on the surface 0.29 eV (31%) too low and the 3 recombinations 0.28 eV (22%) too high. In rev-vdW-DF2, 29 differences between them of over 0.2 eV (0.87 on average) were 58% off, and 86% had the right sign. So rev-vdW-DF2 missed our pass mark (0.2 eV and 25%, with differences under 50% off and 85% right in sign). RPBE met it. Trends between faces are barely tested. No measured case had a halogen, a precursor or a large ligand, or was on Mo or a silicide. In all 26 whole reactions that were checked against tabulated enthalpies (of metal halides, carbonyls and RuO₄), all four methods put the way from the gaseous precursor to the film too far uphill, by a mean 1.6 to 1.9 eV a molecule (47% to 57% of the mean size). Their spread doesn't show this error, and how it's shared among the steps is unknown."], "members": [{"member": "Rh(100)", "r²SCAN+rVV10": 1.14, "optB88-vdW": 1.1, "RPBE": 1.44}, {"member": "Rh(211)", "note": "The saddle's mode hardly changes the reacting Rh–C distance, so it's mainly another motion, such as a turn, a slide or an approach to the slab.", "rev-vdW-DF2": 1.51, "r²SCAN+rVV10": 1.5, "optB88-vdW": 1.53, "RPBE": 1.93}]}]}